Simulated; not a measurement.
{"formula": "K2TcBr6", "space_group": "Fm-3m", "property": "band gap", "method": {"name": "HSE06, without phonons or spin–orbit coupling", "program": "dft", "known_error": "In our one test on a magnet of a 4d or 5d metal HSE06's gap was about 2 eV wider than the measured one, and in 44 magnetic insulators of 3d metals it missed by 0.7 eV on average."}, "notes": ["Whether the gap is direct is judged in the zone of the magnetic cell, which is twice as large as the crystal's primitive cell and folds its bands.", "The remaining notes are on the crystal's structure and ground state.", "r²SCAN+rVV10 can choose the wrong magnetic order, or give one to a crystal that really has none."], "structure": {"cell": {"a": 10.281}, "sites": [["K", "8c", 0.25, 0.25, 0.25], ["Tc", "4a", 0, 0, 0], ["Br", "24e", 0.2444, 0, 0]], "relaxed_in": "r²SCAN+rVV10", "starting_structure": "a calculated one from the Materials Project"}, "values": {"band_gap_eV": 2.5, "gap_type": "direct", "least_direct_gap_eV": 2.5}, "ground_state": {"method": "r²SCAN+rVV10", "program": "dft", "energy_above_hull_meV_per_atom": 6, "band_gap_eV": 1.7, "magnetic_order": "antiferromagnetic"}, "notes_on_the_results": {"notes": ["The remaining notes are on the crystal's structure and ground state.", "The crystal lies 6 meV per atom above another structure of this formula, one built by analogy with a form of K₂TcI₆, in space group P2_1/c."]}, "run_times": {"this_property": ["HSE06 single point with band energies (18 atoms, 18 k-points, bands at 6 k-points, spin-polarised): 29 s on 16 vCPUs (AMD EPYC)."]}}